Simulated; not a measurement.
{"formula": "Ti3Ru4Sn", "space_group": "Pmmm", "property": "Bader charges", "method": {"name": "r²SCAN, with Bader's analysis of the density", "program": "our DFT code", "known_error": "In our tests on over 100 crystals, our DFT code's and VASP's mean charges of an element differed by 0.01 e in the median, and by about 0.3 e at most, in perchlorates, where our DFT code's match a calculation with all the electrons."}, "notes": ["Sites are numbered by element in the order of the structure's list, and are given only where an element's atoms differ by 0.05 e or more.", "A Bader charge is not an oxidation state: in a salt it's usually smaller, and in an alloy it also counts how the atoms share the space.", "Our own script averages the atoms' charges, and gives any maximum of the density on a bond between two like atoms of a non-metal or metalloid to those atoms.", "Electrons between the atoms, as in an electride, count as an atom's unless the density has a maximum there.", "The values leave out spin–orbit coupling."], "structure": {"cell": {"a": 3.116, "b": 4.369, "c": 8.757}, "sites": [["Ti", "1a", 0, 0, 0], ["Ti", "2r", 0, 0.5, 0.2482], ["Ru", "1f", 0.5, 0.5, 0], ["Ru", "1h", 0.5, 0.5, 0.5], ["Ru", "2s", 0.5, 0, 0.2407], ["Sn", "1c", 0, 0, 0.5]], "relaxed_in": "r²SCAN", "starting_structure": "a calculated one from the Alexandria database"}, "values": {"mean_charges_e": {"Ti": 1.48, "Ru": -1.23, "Sn": 0.46}, "charges_of_unlike_sites_e": {"Ru1": -1.36, "Ru2": -1.05, "Ru3": -1.25}, "mean_basin_volumes_Å3": {"Ti": 9.2, "Ru": 19.1, "Sn": 15.3}}, "ground_state": {"method": "r²SCAN", "program": "our DFT code", "energy_above_hull_meV_per_atom": 46, "magnetic_order": "none"}, "run_times": {"this_property": ["Our DFT code, r²SCAN single point with Bader charges (8 atoms, 704 k-points): 28 s on 4 vCPUs (AMD EPYC)."]}}